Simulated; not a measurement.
{"formula": "CsKSb2O4", "space_group": "C2", "property": "Mössbauer parameters", "of": {"nucleus": "121Sb"}, "method": {"name": "r²SCAN", "program": "dft", "known_error": "In our tests its isomer shifts missed 16 measured ones by 0.5 mm/s on average, and its quadrupole couplings missed 83 measured ones of various elements, three of them Sb's, by 10% in the median."}, "notes": ["The parameters are for atoms at rest. Velocities are for the γ ray of 37.13 keV. The coupling is eQVzz, for the ground level's tabulated quadrupole moment Q of −543 mb (Stone, IAEA, INDC(NDS)-0833, 2021). A site's number counts its element's sites in the structure's order.", "The isomer shift is against InSb, from the density at the nucleus by a straight line that is fitted to the measured shifts of 16 sites. In our tests that line put InSb itself at +0.47 mm/s, and not at zero. How well it ranks similar crystals hasn't been tested.", "Spin–orbit coupling is left out, which can move the gradients at and beside Sb. In our tests it moved some heavy elements' by next to nothing, and Bi's in Bi₂Se₃ by over half.", "The remaining notes are on the crystal's structure and ground state.", "The gap in r²SCAN is typically 20 to 30% too narrow, by our tests."], "structure": {"cell": {"a": 7.865, "b": 9.996, "c": 5.554, "beta": 123.77}, "sites": [["Cs", "2a", 0, 0, 0], ["K", "2b", 0, 0.7253, 0.5], ["Sb", "2a", 0, 0.4193, 0], ["Sb", "2b", 0, 0.2563, 0.5], ["O", "4c", 0.1818, 0.3757, 0.4586], ["O", "4c", 0.1817, 0.2971, 0.9632]], "relaxed_in": "r²SCAN", "starting_structure": "a calculated one from the Open Quantum Materials Database"}, "values": {"sites": {"Sb1": {"isomer_shift_mm_per_s": -0.79, "quadrupole_coupling_mm_per_s": 16.31, "Vzz_1e21_V_per_m2": -37.2, "asymmetry": 0.53, "Vzz_axis": "along b"}, "Sb2": {"isomer_shift_mm_per_s": -0.93, "quadrupole_coupling_mm_per_s": 16.18, "Vzz_1e21_V_per_m2": -36.9, "asymmetry": 0.58, "Vzz_axis": "along b"}}, "mean_isomer_shift_mm_per_s": -0.86}, "ground_state": {"method": "r²SCAN", "program": "dft", "energy_above_hull_meV_per_atom": 21, "magnetic_order": "none"}, "notes_on_the_results": {"notes": ["By Löwdin's projections, Sb1's valence shell holds 1.54 s and 2.09 p electrons, of which the p orbital along the axis of Vzz holds 0.98 electrons, and the two across it 0.56 each on average; Sb2's valence shell holds 1.52 s and 2.05 p electrons, of which the p orbital along the axis of Vzz holds 0.93 electrons, and the two across it 0.56 each on average. These counts move charge from anions to cations, so they compare only between sites with like neighbours, and to about 0.03 electron. In our tests such counts followed large changes of a gradient, but not always those of about 10%. In a few test crystals an s electron was worth about −19 mm/s of shift, and a p electron +1."]}, "run_times": {"this_property": ["r²SCAN single point with electric field gradients (8 atoms, 224 k-points): 33 s on 4 vCPUs (Intel Xeon).", "r²SCAN single point (8 atoms, 224 k-points): 46 s on 4 vCPUs (Intel Xeon).", "Together these used 5.3 vCPU-minutes."]}}